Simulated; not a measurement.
{"formula": "Na3MnSc2Se6", "space_group": "C2/m", "property": "relaxed structure and formation energy", "method": {"name": "r²SCAN", "program": "dft", "known_error": "On magnetic metals in our tests, it missed measured formation enthalpies by 0.08 eV per atom and volumes by 2% on average. Its competing phases and elements may have used any of our builds. Put on one zero, their energies agreed within 0.13 meV per atom in nine of ten, but about one magnetic run in fifty ended in another state."}, "notes": ["A learned potential took the relaxation's first steps, and DFT finished it. No distortion of lower symmetry was looked for, except any that an order of spins or orbitals brings, so the crystal may be unstable against one.", "The hull is built from a list of measured and predicted phases of these elements, in the same method. Most of those were relaxed by a learned potential and then loosely by DFT, which in a few left the potential's cell as it was.", "In our tests the cohesive energies of 22 transition metals missed by 0.4 eV per atom on average, and a compound carries its elements' errors in proportion.", "A label such as Na1 counts that element's sites, in the structure's order.", "Our list of phases has no other structure of this formula, so none was compared.", "r²SCAN can give a metal moments that are too large, or that the real one lacks, and can choose the wrong order."], "caution": "Some of these results are doubtful; see the notes after them.", "values": {"formation_energy_eV_per_atom": -1.542, "energy_above_hull_meV_per_atom": 23, "cohesive_energy_eV_per_atom": 4.01, "band_gap_eV": 0.0, "states_at_fermi_level_per_eV_per_atom": 0.19, "unenhanced_sommerfeld_coefficient_mJ_per_K2_per_mol_of_atoms": 0.45, "density_g_per_cm3": 4.23, "volume_Å3_per_atom": 22.49, "magnetic_order": "ferromagnetic", "kind_of_order_is_decided_in_this_method": true, "net_moment_μB_per_formula_unit": 4.0, "dimensions_of_bonding": 3, "is_polar": false, "nearest_neighbours_Å": {"Mn–Se": 2.55, "Sc–Se": 2.69, "Na–Se": 2.93}, "neighbours": {"Na1": "6 Se (4 at 2.95 and 2 at 3.06 Å) [NaSe₆ octahedron, angles 81 to 99°]", "Na2": "6 Se (2 at 2.93 and 4 at 2.99 Å) [NaSe₆ octahedron, angles 79 to 100°]", "Mn": "6 Se (2 at 2.55 and 4 at 2.69 Å) [MnSe₆ octahedron]", "Sc": "6 Se (2 at 2.69, 2 at 2.72 and 2 at 2.74 Å) [ScSe₆ octahedron, angles 85 to 93°]", "Se1": "1 Mn at 2.55 Å, 2 Sc at 2.74 Å and 3 Na (2 at 2.99 and 1 at 3.06 Å)", "Se2": "2 Sc at 2.69 and 2.72 Å, 1 Mn at 2.69 Å and 3 Na (1 at 2.93, 1 at 2.95 and 1 at 2.99 Å)"}, "shortest_distances_of_other_pairs_Å": {"Sc–Sc": 3.85, "Na–Na": 3.86, "Mn–Sc": 3.89}, "lowest_mixture_of_other_formulas": [{"formula": "NaScSe2", "space_group": "R-3m", "share_of_atoms": 0.667, "formation_energy_eV_per_atom": -1.843, "structure_is_by_analogy": true}, {"formula": "NaMnSe2", "space_group": "R-3m", "share_of_atoms": 0.333, "formation_energy_eV_per_atom": -1.007, "structure_is_by_analogy": true}], "energy_above_that_mixture_meV_per_atom": 23}, "structure": {"cell": {"a": 6.684, "b": 11.748, "c": 7.21, "beta": 107.55}, "sites": [["Na", "2a", 0, 0, 0], ["Na", "4g", 0, 0.3325, 0], ["Mn", "2d", 0, 0.5, 0.5], ["Sc", "4h", 0, 0.1689, 0.5], ["Se", "4i", 0.2525, 0, 0.7088], ["Se", "8j", 0.2395, 0.3363, 0.7201]], "relaxed_in": "r²SCAN", "before_relaxation": {"source": "a calculated one from the Alexandria database", "space_group": "C2/m", "cell": {"a": 6.726, "b": 11.733, "c": 7.3, "beta": 107.76}, "sites": [["Na", "2a", 0, 0, 0], ["Na", "4g", 0, 0.3325, 0], ["Mn", "2d", 0, 0.5, 0.5], ["Sc", "4h", 0, 0.1674, 0.5], ["Se", "4i", 0.2506, 0, 0.7107], ["Se", "8j", 0.2352, 0.3378, 0.716]]}}, "notes_on_the_results": {"notes": ["The states at the Fermi level are averaged over about 0.1 eV. Its bands overlap so little that this average may be what gives it most of them, so they and the Sommerfeld coefficient are only rough.", "Through its 6 Se, each Na shares edges with 6 Na, 2 Mn and 4 Sc, and corners with 2 Mn and 4 Sc. Through its 6 Se, Mn shares edges with 6 Na and 6 Sc, and corners with 6 Na. Through its 6 Se, Sc shares edges with 6 Na, 3 Mn and 3 Sc, and corners with 6 Na.", "The formation energy is relative to bcc Na, antiferromagnetic δ-Mn (lower in r²SCAN than its usual form), hcp Sc (ferromagnetic in r²SCAN, unlike the real metal; the moments lower that metal by about 40 meV per Sc atom) and trigonal Se.", "It has no gap, as the valence and conduction bands overlap, by at least 0.17 eV.", "Its bands, in r²SCAN, touch or overlap only slightly, and that functional can close a real gap."]}, "run_times": {"relaxation_and_ground_state": ["The learned potential PET-OMat, first guess at the structure, which DFT may not use (12 atoms): 9 s on 4 vCPUs (AMD EPYC).", "r²SCAN single point (12 atoms, 36 k-points, spin-polarised): 19 s on 4 vCPUs (Intel Xeon).", "r²SCAN single point, 14 runs (spin-polarised): from 14 s (12 atoms, 180 k-points, light settings) to 5.8 min (48 atoms, 128 k-points) on 16 vCPUs, summing to 14 min.", "r²SCAN relaxation, 3 runs (spin-polarised): from 24 s (12 atoms, 180 k-points, 5 steps) to 5.3 min (48 atoms, 48 k-points, 6 steps) on 16 vCPUs, summing to 6.7 min.", "r²SCAN single point with band energies, 4 runs (12 atoms, 8×8×8 k-mesh, spin-polarised): from 39 s (bands at 10 k-points) to 62 s (bands at 272 k-points) on 16 vCPUs (Intel Xeon), summing to 3.3 min.", "Together these used 6.4 vCPU-hours."]}}